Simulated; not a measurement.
{"formula": "RbNb(AsO4)2", "space_group": "C2/m", "property": "relaxed structure and formation energy", "method": {"name": "r²SCAN", "program": "dft", "known_error": "On oxides and halides in our tests, it missed measured formation enthalpies by 0.07 eV per atom and volumes by 1% on average. Its competing phases and elements may have used any of our builds. Put on one zero, their energies agreed within 0.13 meV per atom in nine of ten, but about one magnetic run in fifty ended in another state."}, "notes": ["A learned potential took the relaxation's first steps, and DFT finished it. No distortion of lower symmetry was looked for, except any that an order of spins or orbitals brings, so the crystal may be unstable against one.", "The hull is built from a list of measured and predicted phases of these elements, in the same method. Most of those were relaxed by a learned potential and then loosely by DFT, which in a few left the potential's cell as it was.", "In our tests the cohesive energies of 22 transition metals missed by 0.4 eV per atom on average, and a compound carries its elements' errors in proportion.", "A label such as O1 counts that element's sites, in the structure's order.", "The formation energy is relative to bcc Rb, bcc Nb, black As (not its usual form) and O₂ molecules.", "Our list of phases has no other structure of this formula, so none was compared.", "In a wide-gap oxide of Ti, V, Nb, Ta, Mo or W, the gap in r²SCAN is typically 0 to 15% below the measured edge of absorption, by our tests."], "structure": {"cell": {"a": 8.728, "b": 5.478, "c": 8.469, "beta": 94.24}, "sites": [["Rb", "2a", 0, 0, 0], ["Nb", "2c", 0, 0, 0.5], ["As", "4i", 0.3652, 0, 0.7042], ["O", "4i", 0.2198, 0, 0.5576], ["O", "4i", 0.3139, 0, 0.8847], ["O", "8j", 0.0252, 0.2525, 0.3362]], "relaxed_in": "r²SCAN", "before_relaxation": {"source": "a calculated one, made by putting other elements into a structure from the Materials Project or the Crystallography Open Database and relaxing it with the learned potential PET-OMat", "space_group": "C2/m", "cell": {"a": 9.004, "b": 5.55, "c": 8.751, "beta": 93.25}, "sites": [["Rb", "2a", 0, 0, 0], ["Nb", "2c", 0, 0, 0.5], ["As", "4i", 0.3593, 0, 0.7024], ["O", "4i", 0.2139, 0, 0.5624], ["O", "4i", 0.3113, 0, 0.8824], ["O", "8j", 0.0319, 0.2521, 0.3397]]}}, "values": {"formation_energy_eV_per_atom": -1.932, "energy_above_hull_meV_per_atom": 0, "cohesive_energy_eV_per_atom": 4.9, "band_gap_eV": 3.0, "gap_is_direct": false, "least_direct_gap_eV": 3.02, "density_g_per_cm3": 3.75, "volume_Å3_per_atom": 16.83, "magnetic_order": "none", "dimensions_of_bonding": 3, "is_polar": false, "nearest_neighbours_Å": {"As–O": 1.62, "Nb–O": 1.94, "Rb–O": 2.98}, "neighbours": {"Rb": "10 O (2 at 2.98, 4 at 3.16 and 4 at 3.30 Å)", "Nb": "6 O (2 at 1.94 and 4 at 1.98 Å) [NbO₆ octahedron]", "As": "4 O (1 at 1.62 and 3 at 1.71 Å) [AsO₄ tetrahedron, angles 105 to 116°]", "O1": "1 As at 1.71 Å and 1 Nb at 1.94 Å (As–O–Nb 148°)", "O2": "1 As at 1.62 Å and 3 Rb (1 at 2.98 and 2 at 3.30 Å)", "O3": "1 As at 1.71 Å, 1 Nb at 1.98 Å (As–O–Nb 142°) and 1 Rb at 3.16 Å"}, "lowest_mixture_of_other_formulas": [{"formula": "NbO(AsO4)", "space_group": "P4/n", "share_of_atoms": 0.583, "formation_energy_eV_per_atom": -2.112, "structure_is_from": "OQMD"}, {"formula": "RbAsO3", "space_group": "P2_1/c", "share_of_atoms": 0.417, "formation_energy_eV_per_atom": -1.665, "structure_is_from": "Alexandria"}], "energy_above_that_mixture_meV_per_atom": -6}, "notes_on_the_results": {"notes": ["Through its 6 O, Nb shares corners with 6 As. Through its 4 O, As shares corners with 3 Nb. That count leaves out Rb.", "The relaxed crystal is itself among the listed phases, one from our own calculations.", "No moments survive from a start with parallel spins.", "The band gap is indirect, from the zone-boundary point k = (1, 0, 0) to the zone-boundary point k = (1, 0, −0.5). The least direct gap lies at the zone-boundary point k = (1, 0, 0). Here k is in the reciprocal axes of the conventional cell."]}, "run_times": {"relaxation_and_ground_state": ["r²SCAN single point, 2 runs (12 atoms): 17 s (50 k-points, spin-polarised) and 21 s (196 k-points) on 4 vCPUs (Intel Xeon).", "r²SCAN relaxation (12 atoms, 50 k-points, 6 steps): 18 s on 4 vCPUs (Intel Xeon).", "r²SCAN single point with band energies, 2 runs (12 atoms, 50 k-points): 10 s (bands at 80 k-points) and 20 s (bands at 10 k-points) on 4 vCPUs (Intel Xeon).", "Together these used 5.7 vCPU-minutes."]}}